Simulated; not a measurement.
{"formula": "RbAuSe", "space_group": "Cmcm", "property": "point defect", "of": {"defect": "interstitial Au"}, "method": {"name": "r²SCAN+rVV10 supercell at one k-point, searched from several starting structures in PBEsol, corrected for its size, and set against HSE06's band edges", "program": "VASP 6.6.1, with our DFT code for the band edges and the permittivity, and pydefect 0.10.1 for the correction"}, "notes": ["Charges from +3 to −1 were calculated, in a supercell of 48 atoms whose images lie 12.6 Å apart. There, at one mean-value k-point, away from Γ, VASP relaxed ten defect structures with PBEsol, and then, with r²SCAN+rVV10, the best at each charge that the defect held. A relaxation stops, often at its first step in the second functional, once it is predicted to gain under 4 meV more in the first or 8 meV in the second, and that gain is counted. One that runs out of steps may have up to 50 meV left. The size correction (after Kumagai and Oba) uses a static permittivity of 5.3 to 9.5 by axis.", "Each charge's spin was chosen at a k-point that splits degenerate levels, and in PBEsol unless another came close there, so a higher one may be the true one. Only its likeliest places were calculated, so a lower one may have been missed. Only the nearest neighbours are listed, so longer bonds may be left out.", "The remaining notes are on the crystal's structure and ground state.", "The gap in r²SCAN+rVV10 is typically 20 to 30% too narrow, by our tests.", "With spin–orbit coupling a gap in r²SCAN+rVV10 is usually too narrow, so it needn't be nearer the real one than the gap without."], "caution": "Some of these results are doubtful; see the notes after them.", "structure": {"cell": {"a": 6.719, "b": 8.348, "c": 6.688}, "sites": [["Rb", "4c", 0, 0.3686, 0.25], ["Au", "4a", 0, 0, 0], ["Se", "4c", 0, 0.788, 0.25]], "relaxed_in": "r²SCAN+rVV10", "starting_structure": "a measured one from the Crystallography Open Database"}, "values": {"stable_charges": null, "transition_levels": null, "formation_energy_with_fermi_level_at_valence_band_top_eV": null, "formation_energy_with_fermi_level_in_mid_gap_eV": null}, "ground_state": {"method": "r²SCAN+rVV10", "program": "our DFT code", "energy_above_hull_meV_per_atom": 0, "magnetic_order": "none"}, "notes_on_the_results": {"notes": ["The band edges are HSE06's, by our DFT code, 2.7 eV apart. Aligned by the mean electrostatic potential, HSE06's valence-band top lies 0.37 eV below r²SCAN+rVV10's, and its conduction-band bottom 0.19 eV above r²SCAN+rVV10's, whose gap is 2.10 eV with the supercell's settings. These values leave out spin–orbit coupling, which narrows the ground state's gap by 0.10 eV. Unless it is said below, a deep level stays put while those edges move, so its depth changes by that edge's shift.", "The defect's levels aren't settled, since at a charge of +3 the whole cell rearranged. Started from the same rearrangement, the perfect supercell gains nothing that matters in PBEsol, so the rearrangement is the defect's own, and reaches too far for this cell.", "The study goes on without counting those runs of the defect, so none of the numbers below is settled. That leaves no calculated state at a charge of +3, though one there may be stable. It may lie far lower, so any formation energy below may be far too high, and any charge beyond those that were calculated is a guess. As the Fermi level rises through the gap, the defect's charge goes from +1 to 0, then −1. (+1/0) lies 1.73 eV above the valence-band top and 0.93 eV below the conduction-band bottom. (0/−1) lies 2.11 eV above the valence-band top and 0.54 eV below the conduction-band bottom.", "At a charge of +1, it has 2 Se at 2.46 Å and 2 Au at 2.88 Å. At a charge of 0, with one unpaired electron and 46% of the atoms' spin on one Au and one Se, it has 1 Se at 2.50 Å and 2 Au at 2.79 Å, and one Se atom has moved 0.7 Å away from it. At a charge of −1, it has 1 Se at 2.63 Å, 2 Au at 2.81 Å and 2 Rb at 3.05 Å, and one Se atom has moved 0.9 Å away from it.", "Formation energy, not settled: 1.72 eV with the Fermi level in mid-gap (0.40 eV at the valence-band top and 1.58 eV at the conduction-band bottom), under the conditions of growth that favour the defect most, with a chemical potential, counted from the element at 0 K, of 0.00 eV for Au, in equilibrium with elemental Au. Under the conditions that favour it least, it costs 0.21 eV more.", "At a charge of 0 the defect can capture a hole from the valence-band top, which frees 1.73 eV. Its luminescence isn't settled, since its levels aren't, so these numbers are only for information. The atoms then rearrange, by 34.8 amu^½ Å in mass-weighted distance, and give 0.71 eV to phonons, so the emission peaks at 1.02 eV. Of that relaxation, 0.15 eV is the correction for the cell's size, mostly for the ions' polarisation beyond it. The motion and its forces are only those within the cell. An atom moves by 1.5 Å or more, so that distance is too long if a like site lies nearer. By the forces that set off that motion, the phonons' mean energy is 10 meV, and so the Huang–Rhys factor is 69. That makes the band 0.20 eV wide at half its height in the cold, and 0.45 eV at 300 K. The two states' parabolas cross 0.37 eV up, which is the classical barrier to capture without light. Any error in HSE06's gap passes into these energies.", "At a charge of +3 at least one starting structure didn't settle, or rearranged the whole cell, and is left out. Where Au has a partly filled d or f shell, its levels are less sure, since r²SCAN misplaces such a shell."], "on_the_method": {"known_error": "This sort of defect wasn't checked systematically, but donors' levels deeper than 0.1 eV were 0.4 eV from measured ones on average, and anion vacancies' 0.6 eV; formation energies were 0.5 eV off for Schottky and Frenkel pairs, nearly all in halides, and a like calculation of neutral oxygen vacancies was 0.8 eV off."}}, "run_times": {"this_property": ["Our DFT code, r²SCAN single point, 2 runs (6 atoms): 6 s (60 k-points) and 6 s (192 k-points) on 4 vCPUs (AMD EPYC).", "Our DFT code, r²SCAN single point with band energies, 4 runs (6 atoms, 60 k-points): from 6 s to 8 s (both of those: bands at 16 k-points) on 4 vCPUs (AMD EPYC), summing to 29 s.", "Our DFT code, HSE06 single point with band energies (6 atoms, 64 k-points, bands at 3 k-points): 50 s on 16 vCPUs (AMD EPYC).", "Our DFT code, r²SCAN single point with band energies (6 atoms, 108 k-points, bands at 4 k-points): 8 s on 4 vCPUs (AMD EPYC).", "Our DFT code, r²SCAN DFPT Γ-point phonons, permittivity and Born charges with their ground state (6 atoms, 72 k-points, further k-points of its own for the field's response): 24 s on 16 vCPUs (AMD EPYC).", "pydefect, finite-size charge corrections, 12 runs: 2 to 3 s each on 4 vCPUs, summing to 29 s.", "Its runs, timed or not, include those on the perfect crystal, and any on an element, but not those behind its hull of competing phases."]}}